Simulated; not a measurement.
{"material": "amorphous Ni₇₆Si₁₂W₁₂", "nominal_atomic_percent": {"Ni": 76.0, "Si": 12.0, "W": 12.0}, "how_its_cells_were_made": "The learned potential PET-MAD-S 1.6 cooled 6 melts of about 100 atoms (starting temperature 2100 to 2400 K) at 23 to 210 K/ps, with its pressure corrected to DFT's, to 45% of their starting temperature, and then to 300 K in a few ps. VASP, in r²SCAN at one k-point, with collinear spin from a ferromagnetic start, then relaxed each glass's atoms and volume at 0 K. So fast a quench leaves more disorder than a real glass has, and the composition may really crystallise or unmix.", "cell": "Number 6 of 6. One cell's values scatter about the glass's.", "atoms_in_the_cell": {"Ni": 76, "Si": 12, "W": 12}, "structure": {"method": "A learned potential's quench, relaxed in r²SCAN by VASP.", "cubic_cell_side_angstrom": 10.407, "positions_angstrom": {"Ni": [[3.28, 8.0, 9.28], [6.45, 0.41, 7.01], [8.19, 3.67, 1.51], [5.75, 8.94, 5.32], [2.98, 10.13, 3.17], [0.87, 5.2, 7.04], [9.77, 2.96, 7.18], [3.48, 4.33, 7.94], [3.56, 3.05, 5.72], [4.67, 0.79, 5.45], [8.04, 3.12, 3.83], [4.02, 4.34, 3.76], [3.36, 9.15, 5.3], [8.82, 0.68, 6.79], [4.34, 7.29, 6.42], [7.37, 7.96, 10.35], [5.26, 2.54, 7.24], [0.74, 0.87, 6.71], [6.28, 5.59, 0.43], [6.33, 2.16, 2.43], [0.78, 7.55, 8.24], [3.27, 1.21, 7.34], [2.13, 2.68, 2.87], [5.27, 6.78, 8.68], [10.28, 8.97, 6.38], [7.95, 4.65, 7.29], [7.73, 10.22, 9.07], [9.42, 1.57, 9.09], [7.27, 5.08, 5.03], [6.71, 7.14, 2.24], [5.36, 0.15, 3.18], [7.7, 1.54, 0.34], [3.9, 2.55, 9.52], [2.19, 4.97, 2.27], [9.67, 5.78, 8.84], [7.95, 9.01, 6.14], [4.76, 8.36, 3.0], [5.36, 6.47, 4.36], [3.57, 9.17, 1.11], [0.98, 8.9, 2.18], [4.53, 9.49, 7.45], [6.04, 3.19, 0.27], [2.37, 7.09, 0.93], [6.84, 6.8, 6.68], [10.2, 9.89, 8.53], [8.64, 6.13, 0.73], [4.36, 6.09, 2.12], [1.32, 3.52, 5.06], [9.52, 4.39, 5.29], [5.51, 9.34, 9.77], [1.44, 9.32, 10.18], [1.65, 5.62, 9.51], [5.83, 4.38, 8.68], [1.76, 2.98, 7.33], [5.82, 2.98, 4.81], [7.82, 7.35, 4.43], [7.4, 2.32, 8.25], [8.73, 8.0, 8.31], [10.27, 7.69, 4.22], [2.93, 5.41, 5.6], [4.99, 0.94, 0.86], [7.22, 0.88, 4.75], [3.5, 0.05, 9.44], [0.37, 6.49, 2.24], [9.42, 9.91, 0.46], [2.2, 1.2, 4.93], [1.66, 7.42, 5.88], [9.32, 9.88, 4.32], [8.65, 5.56, 3.09], [2.01, 3.43, 0.29], [8.43, 3.86, 9.65], [0.65, 0.78, 3.0], [4.08, 3.2, 1.57], [0.01, 4.66, 0.72], [9.86, 1.86, 4.87], [6.96, 9.84, 1.39]], "Si": [[4.12, 1.97, 3.6], [2.79, 6.46, 7.73], [5.06, 7.53, 0.57], [7.46, 6.07, 8.96], [5.66, 1.16, 9.1], [7.74, 2.71, 6.06], [1.21, 9.55, 4.6], [0.88, 5.64, 4.43], [6.57, 8.63, 7.9], [0.11, 7.4, 0.04], [7.14, 9.29, 3.6], [0.34, 3.75, 9.05]], "W": [[8.93, 8.19, 2.12], [6.26, 4.62, 2.77], [1.46, 1.33, 9.1], [5.25, 4.89, 6.32], [10.29, 2.08, 0.86], [10.31, 3.63, 2.96], [3.91, 5.07, 10.31], [2.61, 7.38, 3.47], [2.48, 1.01, 1.12], [8.62, 1.03, 2.58], [9.37, 6.64, 6.34], [2.13, 9.41, 7.48]]}}, "density": {"method": "The volume that VASP's r²SCAN gave after the learned potential's quench.", "known_error": "Against 31 measured amorphous metals it was 3% high on average, and its root-mean-square error in a change was 9%.", "g_per_cm3": 10.3}}